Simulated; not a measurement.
{"formula": "La2Zn4InGa3", "space_group": "P-4m2", "property": "Bader charges", "method": {"name": "r²SCAN, with Bader's analysis of the density", "program": "our DFT code", "known_error": "In our tests on over 100 crystals, our DFT code's and VASP's mean charges of an element differed by 0.01 e in the median, and by about 0.3 e at most, in perchlorates, where our DFT code's match a calculation with all the electrons."}, "notes": ["Sites are numbered by element in the order of the structure's list, and are given only where an element's atoms differ by 0.05 e or more.", "A Bader charge is not an oxidation state: in a salt it's usually smaller, and in an alloy it also counts how the atoms share the space.", "Our own script averages the atoms' charges, and gives any maximum of the density on a bond between two like atoms of a non-metal or metalloid to those atoms.", "Electrons between the atoms, as in an electride, count as an atom's unless the density has a maximum there."], "values": {"mean_charges_e": {"La": 1.46, "Zn": -0.3, "In": -0.19, "Ga": -0.51}, "charges_of_unlike_sites_e": {"Zn1": -0.21, "Zn2": -0.21, "Zn3": -0.39, "Ga1": -0.37, "Ga2": -0.58}, "mean_basin_volumes_Å3": {"La": 23.3, "Zn": 17.8, "In": 23.2, "Ga": 20.6}}, "structure": {"cell": {"a": 4.328, "c": 10.815}, "sites": [["La", "2g", 0, 0.5, 0.2383], ["Zn", "1a", 0, 0, 0], ["Zn", "1b", 0.5, 0.5, 0], ["Zn", "2g", 0, 0.5, 0.6454], ["In", "1c", 0.5, 0.5, 0.5], ["Ga", "1d", 0, 0, 0.5], ["Ga", "2g", 0, 0.5, 0.8724]], "relaxed_in": "r²SCAN", "starting_structure": "a calculated one from the Alexandria database"}, "ground_state": {"method": "r²SCAN", "program": "our DFT code", "energy_above_hull_meV_per_atom": 17, "magnetic_order": "none"}, "run_times": {"this_property": ["Our DFT code, r²SCAN single point with Bader charges (10 atoms, 432 k-points): 32 s on 4 vCPUs (AMD EPYC)."]}}